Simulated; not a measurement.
{"step": "SiH2Br2* → SiHBr2* + H*", "face": "tetragonal MoSi₂(112)", "about": "Part of a network of reactions for the thermal atomic layer deposition of MoSi2 on itself. The slab was cut from the crystal at rev-vdW-DF2's lattice (a = 3.215, c = 7.867 Å), and is 8.3 Å thick, with its lowest 57% of atoms held and Si outermost. In rev-vdW-DF2 it had the lowest surface energy of 19 endings of 9 low-index faces that aren't polar, each in its smallest cell, at chemical potentials midway between those of the film's equilibria with its two neighbouring solids. In rev-vdW-DF2's tests of this slab with Cl, CO and an adatom, a finer k-mesh than the energies' moved an energy of adsorption by up to 0.02 eV (1.8%), a wider cell (where the site was the same) by 0.03 eV (2.3%), and more held layers by 0.09 eV (7.4%), where the percentages are of those energies' mean size. Its outer atoms shift off their symmetric places, in patterns that lie within 0.02 eV a cell of one another. The film is taken to be this form of the crystal, though it may grow in another, or be amorphous.", "method": "Plane-wave PAW DFT in our DFT code. rev-vdW-DF2 made the structures and vibrations, from starts that learned potentials proposed, and r²SCAN+rVV10, optB88-vdW and RPBE are single points on those structures. optB88-vdW is close kin to rev-vdW-DF2, so their agreement shows little, and RPBE has no dispersion, so it binds large fragments too weakly. A star marks what is adsorbed. Each fragment is alone in its cell on a clean face, where a film that grows is crowded and rough. Energies are electronic, with no zero-point energy unless they say so. The slab is Mo24Si60, with its lowest 48 atoms held, in a cell of 1.24 nm² by 27.5 Å, with a dipole correction. Its k-mesh is 2×2 shifted for structures and 3×3 for energies, which are extrapolated from a Gaussian smearing of 0.2 eV. Each energy had a search for lower electronic states. rev-vdW-DF2's also tested for a magnet, and the other methods have spin only where it found one. Wavenumbers are with the slab held still, so by the reduced mass the stretch of a bond to one of its atoms is too low, by up to about half where that atom is much the lighter. Reactants and products are each at their lowest found, and apart, from runs that aren't among those timed here. For a metal complex that any cycle doses, a whole silane, H2, O2, O3 and N2O, that is only among the forms in which it lands from the gas. Free molecules and solids were relaxed in rev-vdW-DF2 too, in cells and meshes of their own, and each method has one cutoff for them and the slab. Atoms count as bonded within 1.22 times the sum of their covalent radii plus 0.1 Å, and hollows of different stacking aren't told apart.", "search": "The learned potential PET-MAD began 18 scans and 40 guesses with the bonds half made, and refined the lowest, which it also tried at 24 other places. Another learned potential climbed from 32 copies of the lowest tops. DFT tried 3 of the lowest paths, and a lower one may exist. Moves between sites and conformers are taken to be faster than the step. One calculator jumped between all these structures, which is the likely cause of any warning on its trajectory's energy.", "known_errors": ["Against 15 barriers of small molecules on Ru, Rh, Ir and NiAl, derived from measurements (three are those of functionals that match molecular beams, one of them RPBE), the mean absolute error was 0.41 eV (46% of the mean size) in rev-vdW-DF2, 0.50 (55%) in r²SCAN+rVV10, 0.35 (39%) in optB88-vdW and 0.16 (18%) in RPBE. On average rev-vdW-DF2 put the 7 from the gas 0.56 eV (77%) too low, the 5 splittings on the surface 0.29 eV (31%) too low and the 3 recombinations 0.28 eV (22%) too high. In rev-vdW-DF2, 29 differences between them of over 0.2 eV (0.87 on average) were 58% off, and 86% had the right sign. So rev-vdW-DF2 missed our pass mark (0.2 eV and 25%, with differences under 50% off and 85% right in sign). RPBE met it. Trends between faces are barely tested. No measured case had a halogen, a precursor or a large ligand, or was on Mo or a silicide.", "A random 162 steps were searched again on PET-MAD alone, about three times as hard and from another seed. In rev-vdW-DF2 its top was over 0.1 eV lower (about 14% of a typical barrier) in 24, and that much higher in 11. Only 10 of the lower ones were converged saddles that lead to the products, and those were at most 0.5 eV lower.", "As a test of the program alone, VASP made r²SCAN+rVV10 single points on the same structures for 1099 steps of smaller fragments without spin. Its barriers differed from our DFT code's by a mean 0.004 eV (0.6% of their mean size), and by at most 0.03."], "outcome": "The top is a saddle that was converged on DFT's forces, with a negative curvature along its mode. DFT relaxations from its two sides gave the structures before and after it. Those could stop at 0.05 eV/Å, so either may be a shelf and no true minimum.", "top_above_the_reactants_eV": {"rev-vdW-DF2": 0.39, "r²SCAN+rVV10": 0.41, "optB88-vdW": 0.45, "RPBE": 0.43, "range": "0.06 eV, 14% of their mean size (0.06 eV without RPBE)"}, "top_above_the_free_molecule_eV": {"rev-vdW-DF2": -0.09, "r²SCAN+rVV10": -0.07, "optB88-vdW": -0.1, "RPBE": 0.61, "range": "0.71 eV, 326% of their mean size (0.03 eV without RPBE)", "signs": "differ, but only by RPBE's"}, "reaction_energy_eV": {"rev-vdW-DF2": -1.19, "r²SCAN+rVV10": -1.34, "optB88-vdW": -1.2, "RPBE": -1.17, "range": "0.17 eV, 14% of their mean size (0.15 eV without RPBE)", "signs": "agree"}, "rates": {"about": "By transition-state theory, at kT/h over the highest in free energy of the top and the two sides, with no tunnelling, diffusion or count of equivalent paths. Where two fragments meet, a constant is per site, and is to be multiplied by both coverages. The adsorbate's atoms vibrate harmonically on a rigid slab, with imaginary modes and those under 50 cm⁻¹ raised to that, which understates the entropy of what is loosely bound.", "°C": [200, 300, 400], "forward": {"rev-vdW-DF2_zero_point_change_to_the_top_eV": -0.06, "rev-vdW-DF2_prefactor_over_the_top_at_300_°C_per_s": "1.1e+12", "log10_rate_constant_per_s": {"rev-vdW-DF2": [8.6, 9.2, 9.6], "r²SCAN+rVV10": [8.3, 9.0, 9.4], "optB88-vdW": [7.9, 8.7, 9.2], "RPBE": [8.2, 8.8, 9.3], "range": [0.7, 0.5, 0.4], "range_without_RPBE": [0.7, 0.5, 0.4]}}, "backward": {"rev-vdW-DF2_zero_point_change_to_the_top_eV": -0.04, "rev-vdW-DF2_prefactor_over_the_top_at_300_°C_per_s": "4.1e+12", "log10_rate_constant_per_s": {"rev-vdW-DF2": [-3.8, -1.0, 1.1], "r²SCAN+rVV10": [-5.7, -2.5, -0.2], "optB88-vdW": [-4.5, -1.5, 0.6], "RPBE": [-3.9, -1.0, 1.0], "range": [1.9, 1.5, 1.3], "range_without_RPBE": [1.9, 1.5, 1.3]}}, "from_the_gas": {"about": "Of an ideal gas that is trapped at every collision, and then either leaves or takes this step, on 15 sites a nm².", "collisions_per_site_and_s_at_10_Pa": [5900.0, 5300.0, 4900.0], "log10_chance_per_collision": {"rev-vdW-DF2": [-3.4, -3.4, -3.4], "r²SCAN+rVV10": [-3.5, -3.5, -3.5], "optB88-vdW": [-3.2, -3.3, -3.3], "RPBE": [-10.8, -9.5, -8.6], "range": [7.6, 6.2, 5.3], "range_without_RPBE": [0.3, 0.2, 0.2]}}}, "in_rev-vdW-DF2": {"apart": {"SiH2Br2*": "no bond to the slab", "SiHBr2*": "Si to 1 Si", "H*": "H to 1 Si"}, "along_the_path": {"before": {"eV_against_the_top_on_the_structures_mesh": -0.35, "parting_Si2–H4_Å": 1.48, "bonded": "no bond to the slab"}, "top": {"eV_against_the_top_on_the_structures_mesh": 0.0, "parting_Si2–H4_Å": 1.62, "bonded": "Si to 1 Si; H to 1 Si"}, "after": {"eV_against_the_top_on_the_structures_mesh": -0.9, "parting_Si2–H4_Å": 3.49, "bonded": "Si to 1 Si; H to 1 Si; Br to 1 Si"}}, "at_the_top": {"bonds_to_the_slab_Å": {"Si2–Si(s)": [2.82], "H4–Si(s)": [1.75]}, "own_bonds_Å": {"Br1–Si2": 2.26, "Si2–H3": 1.5, "Si2–H4": 1.62, "Si2–Br5": 2.24}, "bader_charge_e": -0.25, "bader_charges_e": {"Br1": -0.65, "Si2": 2.25, "H3": -0.6, "H4": -0.62, "Br5": -0.64}, "work_function_eV": {"clean": 4.58, "with_it": 4.88}, "largest_move_of_a_slab_atom_Å": 0.2, "wavenumbers_cm-1": "92i 14 19 28 47 89 183 294 413 565 667 703 956 1299 2057", "structure_Å": "Br1 0.00 0.00 3.77; Si2 -0.49 1.60 2.25; H3 -1.94 1.33 2.01; H4 0.97 1.47 1.57; Br5 -0.32 3.65 3.14; Si(s) -1.08 2.09 -0.46; Si(s) 1.63 1.14 -0.02"}}, "notes": ["SiH2Br2* is taken as it lands from the gas, with no full bond from its Si to the slab. A form with one may be much lower, and may be the one in which it lands on another face.", "In RPBE the reactant lies above the free molecule at this structure, so that method's rates here mean little."], "run_times": ["a search for a fragment's poses with the learned potential PET-MAD (89 atoms): 471 s on 16 vCPUs (AMD EPYC).", "a search for a step's saddles with the learned potential PET-MAD (89 atoms): 1,682 s on 16 vCPUs (AMD EPYC).", "rev-vdW-DF2 search for a saddle and its ends in our DFT code, with the learned potential PET-MAD choosing the steps, 2 runs (89 atoms): 755 to 789 s each on 16 vCPUs (AMD EPYC).", "rev-vdW-DF2 relaxation of a slab in our DFT code (84 atoms): 23 s on 16 vCPUs (AMD EPYC).", "rev-vdW-DF2 single point on a slab in our DFT code, with a search for lower electronic states, 3 runs (84 to 89 atoms): 18 to 317 s each on 16 vCPUs (AMD EPYC).", "r²SCAN+rVV10 single point on a slab in our DFT code, with a search for lower electronic states, 2 runs (84 to 89 atoms): 123 to 160 s each on 16 vCPUs (AMD EPYC).", "optB88-vdW single point on a slab in our DFT code, with a search for lower electronic states, 2 runs (84 to 89 atoms): 34 to 66 s each on 16 vCPUs (AMD EPYC).", "RPBE single point on a slab in our DFT code, with a search for lower electronic states, 2 runs (84 to 89 atoms): 23 to 40 s each on 16 vCPUs (AMD EPYC).", "searches for saddles and their ends with a learned potential, and not DFT (89 atoms): 16 s on one shared H100.", "rev-vdW-DF2 force constants of an adsorbate by finite differences in our DFT code (89 atoms): 430 s on 16 vCPUs (AMD EPYC)."]}